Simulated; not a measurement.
{"formula": "WS2", "space_group": "P6_3/mmc", "property": "point defect", "of": {"defect": "interstitial H"}, "method": {"name": "HSE06 supercell at one k-point, with the atoms held where r²SCAN+rVV10 left them after a search in PBEsol, and corrected for its size", "program": "VASP 6.6.1, with our DFT code for the band gap and the permittivities, and pydefect 0.10.1 for the correction", "known_error": "This sort of defect wasn't checked systematically, but donors' levels deeper than 0.1 eV were 0.3 eV from measured ones on average, and anion vacancies' 0.5 eV."}, "notes": ["Charges from +1 to −1 were calculated, in a supercell of 54 atoms whose images lie 9.5 Å apart. There, at one mean-value k-point, away from Γ, VASP relaxed twelve defect structures with PBEsol, and then, with r²SCAN+rVV10, the best at each charge that the defect held. A relaxation stops, often at its first step in the second functional, once it is predicted to gain under 4 meV more in the first or 8 meV in the second, and that gain is counted. One that runs out of steps may have up to 50 meV left. The size correction (after Kumagai and Oba) uses a static permittivity of 5.2 to 13.2 by axis.", "Only the nearest neighbours are listed, so longer bonds may be left out.", "The remaining notes are on the crystal's structure and ground state.", "A crystal with this formula and space group has been made, but this one began from another, predicted structure, and needn't have the same arrangement of atoms.", "The gap in r²SCAN+rVV10 is typically 20 to 30% too narrow, by our tests."], "values": {"host_band_gap_eV": 1.66, "stable_charges": [1, 0], "transition_levels": [{"charges": "+1/0", "above_valence_band_eV": 1.14, "below_conduction_band_eV": 0.52}]}, "structure": {"cell": {"a": 3.173, "c": 12.623}, "sites": [["W", "2b", 0, 0, 0.25], ["S", "4f", "1/3", "2/3", 0.1263]], "relaxed_in": "r²SCAN+rVV10", "starting_structure": "a calculated one from the Open Quantum Materials Database"}, "ground_state": {"method": "r²SCAN+rVV10", "program": "our DFT code", "energy_above_hull_meV_per_atom": 6, "magnetic_order": "none"}, "notes_on_the_results": {"notes": ["VASP then ran HSE06 on four of the defect's structures and on the perfect cell, with the atoms held. Those are the states that were stable in r²SCAN or might become so, and the hybrid hasn't tested any other charge. The valence-band top is the perfect cell's highest level, moved by r²SCAN's step from its k-point to the true top, and the gap of 1.7 eV is HSE06's by our DFT code. These values leave out spin–orbit coupling, which narrows the ground state's gap by 0.06 eV.", "As the Fermi level rises through the gap, the defect's charge goes from +1 to 0. (+1/0) lies 1.14 eV above the valence-band top and 0.52 eV below the conduction-band bottom. No negative state was found to be stable in the gap (though the crossing (0/−1) lies only 0.26 eV inside the conduction band).", "Counting from the valence-band top, the study from r²SCAN+rVV10's energies, in the same gap, has (+1/0) at 1.01 eV.", "At a charge of +1, it has 1 S at 1.36 Å. At a charge of 0, with one unpaired electron and 66% of the atoms' spin on one W, it has 1 S at 1.42 Å.", "The remaining notes are on the crystal's structure and ground state.", "The crystal lies 6 meV per atom above another structure of this formula, a measured one (COD 9012191) in space group P6_3/mmc too but with its atoms arranged differently."]}, "run_times": {"this_property": ["Our DFT code, r²SCAN single point, 2 runs (6 atoms): 3 s (98 k-points) and 4 s (432 k-points) on 4 vCPUs (AMD EPYC).", "Our DFT code, r²SCAN single point with band energies, 4 runs (6 atoms): from 3 s (98 k-points, bands at 14 k-points) to 6 s (243 k-points, bands at 4 k-points) on 4 vCPUs (AMD EPYC), summing to 19 s.", "Our DFT code, HSE06 single point with band energies (6 atoms, 243 k-points, bands at 4 k-points): 52 s on 16 vCPUs (AMD EPYC).", "Our DFT code, r²SCAN DFPT Γ-point phonons, permittivity and Born charges with their ground state (6 atoms, 243 k-points, further k-points of its own for the field's response): 17 s on 16 vCPUs (AMD EPYC).", "pydefect, finite-size charge corrections, 17 runs: 2 to 4 s each on 4 vCPUs (AMD EPYC), summing to 45 s.", "Its runs, timed or not, include those on the perfect crystal, and the semilocal search for the defect's structures."]}}